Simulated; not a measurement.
{"material": "HfO2 with Lu on 6.25% of the cation sites and compensating vacancies on 1.56% of the O sites, as a (111) film at -2% biaxial strain", "wanted": "its permittivity, stiffness and piezoelectric constants", "series": ["HfO2 with 2 X on cation sites and 1 anion vacancy, in a cell of 32 formula units, as a (111) film at -2% strain: the element X changes", "Fluorite oxides with 2 Lu on cation sites and 1 anion vacancy, in a cell of 32 formula units, as a (111) film at -2% strain: the host changes", "HfO2 with 2 Lu on cation sites and 1 anion vacancy, in a cell of 32 formula units, as a (111) film: the strain changes"], "method": "Plane-wave PAW DFT in our DFT code, at 0 K, in a neutral periodic cell of 32 formula units, Hf30Lu2O63, with a smooth cutoff centred at 570 eV (510 in HSE06). Structures were searched with the learned potential PET-MAD, and relaxed on the forces of r²SCAN+rVV10. The cations are in one fixed quasi-random arrangement. Vacancies and guest anions are on the lowest sites that a search of each stress-free phase found. The search for the tetragonal phase leans against forms in which Hf and Zr lose their eighth bond, so such a form can lie lower. The film is a bulk cell with no surfaces, whose plane is held at this strain from the same composition's stress-free polar phase (positive is tensile). It can stretch and shear out of that plane. The other phases are clamped to that plane, each in the lowest of the orientations that fit it best. One that wasn't found may last in an orientation that fits less well. Values in r²SCAN, PBEsol and LDA are each relaxed again in that functional, on its own lattice. Gaps are between the last filled and the first empty level on four k-points that include Γ, after a search for lower electronic states, and HSE06's are on the r²SCAN+rVV10 structures. Optical permittivities and Born charges are by perturbation theory, on k-points that our DFT code refines. The ions' harmonic response, the stiffness and the Berry phases are by finite differences on the k-point (¼, ¼, ¼).", "definitions": "Permittivities are relative and at fixed strain, stiffnesses are at fixed field, and piezoelectric constants are the proper ones. All are those of one domain, with no part from moving walls, hopping defects or a change of phase. Axes 1, 2 and 3 are x, y and z, which lie along or near each cell's a, b and c. In the polar phase a is the long axis, and c points along the polarisation as counted from the fluorite structure. The tetragonal phase has a cell like the fluorite's, and its fourfold axis is that of its largest shift, which is usually a. d33f is along the normal of the film, with the plane across it clamped. A mean is a third of the trace. Stiffnesses are the slopes of the stress in the strained state, and C13 is that of σ3. The effective polar frequency is that at which one vibration with all the Born charges' strength would give the ions' part of the permittivity. The shifts are means along axis 3, for a field or a strain along it, and linearity is tested only there. Coordinations are Hoppe's effective ones.", "known_errors": ["Mean errors of r²SCAN+rVV10 against measurements at room temperature, with marks that were set beforehand: monoclinic and polar fluorites' static permittivity, 17% on 4 values (mark 25%); bulk yttria-stabilised zirconia's static permittivity, 21% on 4 values (mark 20%) and 44% on 1 change with doping, which misses; doped tetragonal and cubic films' static permittivity, 41% on 6 values (mark 25%), which misses; yttria-stabilised zirconia's optical permittivity, 9% on 1 value (mark 10%).", "For HfO2 and its alloys alone, the sizes were off by these amounts: static permittivity −31 to +145% (8 values).", "For ZrO2 and its alloys alone, the sizes were off by these amounts: static permittivity −11 to +27% (6 values); optical permittivity +9% (1 value).", "Laboratories differ by up to about half on these permittivities. Stiffnesses, piezoelectric constants, strained films and uncompensated vacancies weren't checked against measurements.", "Against denser k-meshes, in one or two doped cells, the semilocal permittivities, stiffnesses and e33 moved by 0.2% at most, and the shears' e by under 2%, but the one k-point splits tetragonal HfO2's two equal principal values by up to 6%.", "In 16 polar cells VASP, along our DFT code's patterns of shifts, differed on average by 2.9% in the ions' part of ε33, 3.7% in e33 and 0.6% in C33.", "In 3 doped hafnias, the standard deviation between two or three quasi-random arrangements was 0 to 2% in the monoclinic phase's mean static permittivity, 1 to 5% in the polar one's, 18 to 39% in the tetragonal one's and 7 to 43% in e33.", "In 5 doped zirconias, the standard deviation between two or three quasi-random arrangements was 0 to 1% in the monoclinic phase's mean static permittivity, 1 to 10% in the polar one's, 2 to 7% in the tetragonal one's and 3 to 32% in e33."], "doubts": ["Some of these results are doubtful; see the notes after them."], "phases": {"polar orthorhombic (Pca2₁)": {"mean_static_permittivity": {"r²SCAN+rVV10": 19.8, "r²SCAN": 20.3, "PBEsol": 21.0, "LDA": 20.1}, "static_permittivity_normal_to_the_film": {"r²SCAN+rVV10": 20.7, "r²SCAN": 21.4, "PBEsol": 22.0, "LDA": 20.9}, "static_permittivity_11_22_33": {"r²SCAN+rVV10": [17.6, 20.8, 20.9], "r²SCAN": [18.0, 21.5, 21.4], "PBEsol": [18.7, 22.5, 21.8], "LDA": [17.9, 21.5, 20.8]}, "mean_optical_permittivity": {"r²SCAN+rVV10": 4.69, "r²SCAN": 4.66, "PBEsol": 5.09, "LDA": 5.11}, "e33_C_per_m2": {"r²SCAN+rVV10": -1.57, "r²SCAN": -1.35, "PBEsol": -1.48, "LDA": -1.7}, "e31_C_per_m2": {"r²SCAN+rVV10": -0.94, "r²SCAN": -1.08, "PBEsol": -0.92, "LDA": -0.74}, "e32_C_per_m2": {"r²SCAN+rVV10": -1.41, "r²SCAN": -1.36, "PBEsol": -1.36, "LDA": -1.37}, "e15_C_per_m2": {"r²SCAN+rVV10": -0.09, "r²SCAN": -0.12, "PBEsol": -0.09, "LDA": -0.04}, "e24_C_per_m2": {"r²SCAN+rVV10": 0.67, "r²SCAN": 0.68, "PBEsol": 0.72, "LDA": 0.74}, "d33f_pm_per_V": {"r²SCAN+rVV10": -2.56, "r²SCAN": -2.74, "PBEsol": -2.56, "LDA": -2.23}, "C11_C22_C33_GPa": {"r²SCAN+rVV10": [437, 417, 408], "r²SCAN": [421, 417, 414], "PBEsol": [416, 398, 391], "LDA": [448, 417, 402]}, "C23_C13_C12_GPa": {"r²SCAN+rVV10": [144, 145, 185], "r²SCAN": [144, 138, 175], "PBEsol": [141, 142, 178], "LDA": [150, 159, 198]}, "C44_C55_C66_GPa": {"r²SCAN+rVV10": [94, 97, 136], "r²SCAN": [93, 92, 131], "PBEsol": [87, 90, 127], "LDA": [92, 98, 137]}, "gap_eV": {"r²SCAN+rVV10": 3.74, "r²SCAN": 3.85, "PBEsol": 3.35, "LDA": 3.28, "HSE06": 4.89}, "lattice_constants_A": {"r²SCAN+rVV10": [5.189, 4.992, 5.044], "r²SCAN": [5.203, 5.005, 5.061], "PBEsol": [5.186, 4.992, 5.044], "LDA": [5.14, 4.952, 4.999]}, "what_explains_them_in_r²SCAN+rVV10": {"angles_deg": [88.4, 88.5, 88.7], "volume_per_cation_site_A3": 32.63, "density_g_per_cm3": 10.674, "by_element": {"Lu": {"coordination": 6.3, "bond_A": 2.199, "bader_charge_e": 2.2, "mean_born_charge_e": 3.85, "shift_against_O_pm_per_MV_per_cm": 0.78, "shift_against_O_pm_per_percent_of_strain": -1.61}, "Hf": {"coordination": 6.7, "bond_A": 2.115, "bader_charge_e": 2.72, "mean_born_charge_e": 5.17, "shift_against_O_pm_per_MV_per_cm": 0.66, "shift_against_O_pm_per_percent_of_strain": -1.1}, "O": {"coordination": 3.4, "bond_A": 2.118, "bader_charge_e": -1.37, "mean_born_charge_e": -2.59}}, "mean_stress_in_the_plane_GPa": -8.4, "anions'_mean_polar_shift_A": 0.283, "vacancies'_and_guest_anions'_sites": [{"what": "anion vacancy", "bonded_sites": ["Hf", "Hf", "Lu"], "nearest_dopant_A": 2.0}], "effective_polar_frequency_per_cm": 321, "ions'_part_of_the_permittivity_33": {"linear": 16.3, "between fields of ±1 MV/cm": 16.3}, "with_the_ions_clamped": {"e33_C_per_m2": 0.59, "C33_GPa": 469}, "ions'_part_of_e33_C_per_m2": {"linear": -2.16, "between strains of ±0.5%": -2.16}}}, "tetragonal (P4₂/nmc)": {"orientation": "It has its fourfold axis at about 55° to the film's normal.", "mean_static_permittivity": {"r²SCAN+rVV10": 30.4, "r²SCAN": 30.1, "PBEsol": 30.7, "LDA": 35.7}, "static_permittivity_normal_to_the_film": {"r²SCAN+rVV10": 29.2, "r²SCAN": 26.8, "PBEsol": 28.6, "LDA": 42.3}, "static_permittivity's_principal_values": {"r²SCAN+rVV10": [18.4, 34.3, 38.5], "r²SCAN": [17.9, 31.1, 41.3], "PBEsol": [19.2, 33.0, 40.1], "LDA": [20.0, 35.1, 51.8]}, "mean_optical_permittivity": {"r²SCAN+rVV10": 4.65, "r²SCAN": 4.61, "PBEsol": 5.03, "LDA": 5.13}, "gap_eV": {"r²SCAN+rVV10": 4.78, "r²SCAN": 4.72, "PBEsol": 4.23, "LDA": 4.29, "HSE06": 5.94}, "lattice_constants_A": {"r²SCAN+rVV10": [5.196, 5.062, 5.075], "r²SCAN": [5.233, 5.081, 5.096], "PBEsol": [5.2, 5.067, 5.081], "LDA": [5.105, 5.002, 5.012]}, "share_of_Hf_and_Zr_with_eight_bonds_of_those_that_vacancies_allow": {"r²SCAN+rVV10": 0.5, "r²SCAN": 0.34, "PBEsol": 0.42, "LDA": 0.76}, "what_explains_them_in_r²SCAN+rVV10": {"angles_deg": [87.3, 88.1, 87.8], "volume_per_cation_site_A3": 33.29, "density_g_per_cm3": 10.462, "by_element": {"Lu": {"coordination": 7.4, "bond_A": 2.276, "bader_charge_e": 2.24, "mean_born_charge_e": 3.92, "shift_against_O_pm_per_MV_per_cm": 1.28}, "Hf": {"coordination": 6.5, "bond_A": 2.125, "bader_charge_e": 2.73, "mean_born_charge_e": 5.17, "shift_against_O_pm_per_MV_per_cm": 1.52}, "O": {"coordination": 3.3, "bond_A": 2.135, "bader_charge_e": -1.37, "mean_born_charge_e": -2.58}}, "mean_stress_in_the_plane_GPa": -1.2, "anions'_mean_tetragonal_shift_along_a_b_c_A": [0.26, 0.01, 0.03], "vacancies'_and_guest_anions'_sites": [{"what": "anion vacancy", "bonded_sites": ["Hf", "Hf", "Hf", "Hf"], "nearest_dopant_A": 4.0}], "effective_polar_frequency_per_cm": 241, "ions'_part_of_the_permittivity_33": {"linear": 33.2, "between fields of ±1 MV/cm": 35.8}}}, "monoclinic (P2₁/c)": {"orientation": "It has its long axis (when stress-free) at about 55° to the film's normal, its twofold axis at about 55° to the film's normal and the normal within its acute angle.", "mean_static_permittivity": {"r²SCAN+rVV10": 20.9, "r²SCAN": 20.7, "PBEsol": 21.2, "LDA": 21.2}, "static_permittivity_normal_to_the_film": {"r²SCAN+rVV10": 20.6, "r²SCAN": 20.6, "PBEsol": 21.2, "LDA": 20.9}, "static_permittivity's_principal_values": {"r²SCAN+rVV10": [15.2, 20.1, 27.4], "r²SCAN": [15.0, 20.4, 26.8], "PBEsol": [15.8, 20.8, 27.2], "LDA": [15.9, 20.1, 27.7]}, "mean_optical_permittivity": {"r²SCAN+rVV10": 4.53, "r²SCAN": 4.5, "PBEsol": 4.9, "LDA": 4.93}, "gap_eV": {"r²SCAN+rVV10": 4.08, "r²SCAN": 4.15, "PBEsol": 3.65, "LDA": 3.61, "HSE06": 5.3}, "lattice_constants_A": {"r²SCAN+rVV10": [5.04, 5.142, 5.33], "r²SCAN": [5.052, 5.157, 5.354], "PBEsol": [5.039, 5.144, 5.334], "LDA": [4.996, 5.098, 5.275]}, "what_explains_them_in_r²SCAN+rVV10": {"angles_deg": [83.8, 87.0, 88.7], "volume_per_cation_site_A3": 34.28, "density_g_per_cm3": 10.161, "by_element": {"Lu": {"coordination": 6.1, "bond_A": 2.193, "bader_charge_e": 2.21, "mean_born_charge_e": 3.86, "shift_against_O_pm_per_MV_per_cm": 0.45}, "Hf": {"coordination": 6.3, "bond_A": 2.109, "bader_charge_e": 2.72, "mean_born_charge_e": 5.13, "shift_against_O_pm_per_MV_per_cm": 0.46}, "O": {"coordination": 3.3, "bond_A": 2.117, "bader_charge_e": -1.37, "mean_born_charge_e": -2.57}}, "mean_stress_in_the_plane_GPa": -2.9, "vacancies'_and_guest_anions'_sites": [{"what": "anion vacancy", "bonded_sites": ["Hf", "Hf", "Lu"], "nearest_dopant_A": 2.1}], "effective_polar_frequency_per_cm": 301, "ions'_part_of_the_permittivity_33": {"linear": 11.3, "between fields of ±1 MV/cm": 11.3}}}}, "changes": {"from": "HfO2 with Lu on 6.25% of the cation sites and compensating vacancies on 1.56% of the O sites, as a (111) film at 0% biaxial strain", "the polar phase's static permittivity normal to the film": {"r²SCAN+rVV10": 0.2, "r²SCAN": 0.3, "PBEsol": 0.2, "LDA": 0.2, "methods_agree_on_the_sign": "too close to tell"}, "the polar phase's e33, in C/m²": {"r²SCAN+rVV10": -0.35, "r²SCAN": -0.26, "PBEsol": -0.33, "LDA": -0.42, "methods_agree_on_the_sign": "yes"}, "the polar phase's d33 with its plane clamped, in pm/V": {"r²SCAN+rVV10": -1.01, "r²SCAN": -1.05, "PBEsol": -1.08, "LDA": -1.02, "methods_agree_on_the_sign": "yes"}, "the tetragonal phase's static permittivity normal to the film, with its fourfold axis at about 55° to the film's normal": {"r²SCAN+rVV10": -8.8, "r²SCAN": -13.0, "PBEsol": -11.8, "LDA": 9.6, "methods_agree_on_the_sign": "no", "note": "In at least one method the other case's tetragonal cell is far from its pure phase."}, "the monoclinic phase's static permittivity normal to the film, with its long axis (when stress-free) at about 55° to the film's normal, its twofold axis at about 55° to the film's normal and the normal within its acute angle": {"r²SCAN+rVV10": -3.1, "r²SCAN": -1.2, "PBEsol": -1.1, "methods_agree_on_the_sign": "yes", "note": "In at least one method the other case's monoclinic cell is far from its pure phase."}}, "r²SCAN+rVV10_structure_of_the_polar_phase": {"cell_A": [[10.376, 0.126, 0.155], [0.109, 9.983, 0.155], [0.109, 0.126, 10.087]], "fractional_positions": {"Lu": "0.9876 0.9965 0.9976; 0.7676 0.4806 0.7422", "Hf": "0.9841 0.9918 0.5016; 0.0168 0.7572 0.7530; 0.0185 0.7590 0.2513; 0.9832 0.4919 0.9992; 0.9847 0.4921 0.4974; 0.0163 0.2566 0.7509; 0.0183 0.2597 0.2513; 0.7659 0.9856 0.7483; 0.7682 0.9932 0.2529; 0.7419 0.7683 0.0184; 0.7344 0.7601 0.4978; 0.7664 0.4896 0.2503; 0.7337 0.2590 0.0019; 0.7332 0.2566 0.4979; 0.4855 0.9930 0.9954; 0.4836 0.9953 0.4964; 0.5012 0.7644 0.7425; 0.5153 0.7591 0.2494; 0.4863 0.4915 0.0026; 0.4858 0.4888 0.5015; 0.5168 0.2568 0.7525; 0.5162 0.2587 0.2507; 0.2604 0.9911 0.7491; 0.2659 0.9898 0.2471; 0.2325 0.7586 0.9996; 0.2308 0.7583 0.4984; 0.2663 0.4865 0.7493; 0.2670 0.4899 0.2506; 0.2324 0.2619 0.0036; 0.2330 0.2587 0.4994", "O": "0.8638 0.8490 0.8761; 0.8807 0.8481 0.6258; 0.8716 0.8545 0.3781; 0.8786 0.8503 0.1328; 0.9233 0.5942 0.8223; 0.8185 0.5892 0.5577; 0.9358 0.5859 0.3121; 0.8124 0.5869 0.0654; 0.8748 0.3438 0.8782; 0.8832 0.3483 0.6216; 0.8689 0.3542 0.3755; 0.8821 0.3555 0.1264; 0.9318 0.0831 0.7994; 0.8110 0.0824 0.5644; 0.9340 0.0891 0.3191; 0.8117 0.0914 0.0752; 0.6202 0.8612 0.8720; 0.6286 0.8930 0.6248; 0.6170 0.8936 0.3739; 0.6312 0.9023 0.1260; 0.5747 0.6514 0.5843; 0.6856 0.6636 0.3167; 0.5708 0.6599 0.0654; 0.6171 0.3924 0.8761; 0.6280 0.3855 0.6212; 0.6188 0.3960 0.3732; 0.6324 0.3947 0.1265; 0.6792 0.1497 0.8270; 0.5636 0.1574 0.5687; 0.6824 0.1613 0.3208; 0.5608 0.1620 0.0677; 0.3650 0.8551 0.8728; 0.3777 0.8539 0.6200; 0.3681 0.8528 0.3728; 0.3858 0.8533 0.1205; 0.4459 0.5882 0.8193; 0.3214 0.5914 0.5720; 0.4354 0.5884 0.3191; 0.3184 0.5897 0.0703; 0.3701 0.3541 0.8755; 0.3814 0.3508 0.6252; 0.3708 0.3546 0.3770; 0.3808 0.3526 0.1261; 0.4351 0.0812 0.8113; 0.3138 0.0875 0.5671; 0.4338 0.0871 0.3153; 0.3177 0.0868 0.0642; 0.1204 0.8886 0.8694; 0.1311 0.8946 0.6230; 0.1179 0.8959 0.3740; 0.1379 0.8903 0.1274; 0.1865 0.6560 0.8191; 0.0666 0.6580 0.5703; 0.1848 0.6592 0.3219; 0.0630 0.6621 0.0663; 0.1189 0.3959 0.8742; 0.1335 0.3952 0.6256; 0.1197 0.3947 0.3742; 0.1331 0.4023 0.1260; 0.1831 0.1593 0.8236; 0.0652 0.1610 0.5657; 0.1876 0.1616 0.3184; 0.0694 0.1695 0.0747"}}, "notes_on_the_results": {"doubts": ["In every method the tetragonal cell has distorted with the cell's own period, and only 34 to 76% of the Hf and Zr that could have eight bonds keep them. That can halve its permittivity.", "In every method the monoclinic cell lies 32 to 38% of the way from the pure phase to the tetragonal phase, so its permittivity can be far from an undistorted one's."]}, "run_times": ["one phase's search with PET-MAD, and its r²SCAN+rVV10 relaxations in our DFT code, 6 runs (95 atoms): 421 to 2,477 s each on 8 vCPUs (AMD EPYC).", "one phase's r²SCAN+rVV10 relaxations in our DFT code as a clamped film, with starts and steps from PET-MAD, 3 runs (95 atoms): 206 to 479 s each on 8 vCPUs (AMD EPYC, Intel Xeon).", "r²SCAN+rVV10 relaxations and responses to fields and strains, for 3 phases, in our DFT code (95 atoms): 5,864 s on 16 vCPUs (AMD EPYC 9755).", "the phases relaxed again in r²SCAN, in our DFT code, with steps from PET-MAD (95 atoms): 257 s on 8 vCPUs (AMD EPYC).", "r²SCAN relaxations and responses to fields and strains, for 3 phases, in our DFT code (95 atoms): 2,425 s on 16 vCPUs (AMD EPYC).", "the phases relaxed again in PBEsol, in our DFT code, with steps from PET-MAD (95 atoms): 150 s on 8 vCPUs (AMD EPYC).", "PBEsol relaxations and responses to fields and strains, for 3 phases, in our DFT code (95 atoms): 1,675 s on 16 vCPUs (AMD EPYC).", "the phases relaxed again in LDA, in our DFT code, with steps from PET-MAD (95 atoms): 284 s on 8 vCPUs (Intel Xeon).", "LDA relaxations and responses to fields and strains, for 3 phases, in our DFT code (95 atoms): 3,300 s on 16 vCPUs (Intel Xeon).", "HSE06 single points in our DFT code, with a search for lower electronic states (95 atoms): 31 s on one H100."]}